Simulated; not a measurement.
{"formula": "In2BP3O12", "space_group": "P6_3/m", "property": "relaxed structure and ground state", "method": {"name": "RPBE", "program": "dft", "in_general": "The crystal is relaxed with density functional theory in a plane-wave PAW code, using RPBE, a GGA functional, with spin. DFT starts from a learned potential's guess (PET-MAD or PET-OMat) where that lies near the starting structure, and from the starting structure too where the guess goes far. A few collinear magnetic orders are tried wherever a moment survives, and the relaxation keeps the starting symmetry unless such an order lowers it. All this is at 0 K, for perfectly ordered crystals, without zero-point energy, spin–orbit coupling, a Hubbard U or long-range dispersion forces."}, "structure": {"cell": {"a": 8.414, "c": 7.999}, "sites": [["In", "4f", "1/3", "2/3", 0.0431], ["B", "2a", 0, 0, 0.25], ["P", "6h", 0.3511, 0.0416, 0.25], ["O", "6h", 0.0541, 0.184, 0.25], ["O", "6h", 0.1279, 0.5095, 0.25], ["O", "12i", 0.1511, 0.7295, 0.588]], "relaxed_in": "RPBE", "starting_structure": "a measured one from the Crystallography Open Database", "before_relaxation": {"space_group": "P6_3/m", "cell": {"a": 8.17, "c": 7.737}, "sites": [["In", "4f", "1/3", "2/3", 0.0442], ["B", "2a", 0, 0, 0.25], ["P", "6h", 0.3506, 0.0417, 0.25], ["O", "6h", 0.0611, 0.188, 0.25], ["O", "6h", 0.1251, 0.5137, 0.25], ["O", "12i", 0.1539, 0.7338, 0.5866]]}}, "values": {"volume_Å3_per_atom": 13.62, "density_g_per_cm3": 3.56, "formation_energy_eV_per_atom": -1.943, "band_gap_eV": 3.72, "least_direct_gap_eV": 3.72, "magnetic_order": "none"}, "measured": ["Measured at an unlisted temperature: a = 8.170 Å and c = 7.737 Å (Zhang et al., Journal of Solid State Chemistry, 2010; COD 1563587). The relaxed volume is 9.7% larger. In the measured cell, the relaxed fractional coordinates put every atom within 0.05 Å of its measured place."], "notes_on_the_results": {"notes": ["Relaxed In₂BP₃O₁₂: space group P6_3/m, 36 atoms in the primitive cell, 13.62 Å³ per atom, 3.56 g/cm³", "Neighbours: In has 6 O (3 at 2.13 and 3 at 2.28 Å) [InO₆ octahedron, angles 73 to 98°]. B has 3 O at 1.38 Å. P has 4 O (2 at 1.53, 1 at 1.57 and 1 at 1.62 Å). O1 has 1 B at 1.38 Å and 1 P at 1.62 Å (B–O–P 138°). O2 has 1 P at 1.57 Å and 2 In at 2.28 Å. O3 has 1 P at 1.53 Å and 1 In at 2.13 Å (P–O–In 143°). The shortest In–In distance is 3.31 Å.", "Formation energy: −1.943 eV per atom, from tetragonal In (space group I4/mmm), α-rhombohedral B (space group R-3m), black P (space group Cmce; measured enthalpies usually start from red P or else from white P, which lies higher) and O₂ molecules.", "Magnetism: no moments survive from a start with parallel spins.", "Band gap (RPBE): 3.72 eV, direct, at Γ."]}, "run_times": {"this_calculation": ["The learned potential PET-MAD, first guess at the structure, which DFT may not use (36 atoms): 11 s on 4 vCPUs (AMD EPYC).", "RPBE single point (36 atoms, 3×3×3 k-mesh, spin-polarised): 12 s on 4 vCPUs (AMD EPYC).", "RPBE single point (36 atoms, 5×5×5 k-mesh): 9 s on 16 vCPUs (AMD EPYC).", "RPBE relaxation (36 atoms, 3×3×3 k-mesh, 8 steps): 8 s on 16 vCPUs (AMD EPYC).", "RPBE single point with band energies (36 atoms, 3×3×3 k-mesh, bands at 48 k-points): 9 s on 16 vCPUs (AMD EPYC).", "RPBE single point with band energies (36 atoms, 3×3×3 k-mesh, bands at 3 k-points): 6 s on 4 vCPUs (AMD EPYC).", "Together these used 8.9 vCPU-minutes."]}}